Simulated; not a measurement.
{"property": "core-level binding energies and their shifts (XPS)", "surface": "bare Rh(111)", "species": "RuCp2 (bis(cyclopentadienyl)ruthenium), adsorbed whole. Its Ru is bonded to 4 Rh of the surface; 4 of its C are each bonded to 1 Rh of the surface. Within the adsorbate 4 Ru–C bonds opened.", "structure_from": "r²SCAN+rVV10 in our DFT code relaxed it, after a search with a learned potential. It's the lowest structure found in which the adsorbate stays whole, but the search also met a lower product of a reaction. In that functional it lies at -2.32 eV from the clean slab and the free adsorbate.", "series": ["Core levels after adsorption of compounds of Ru on bare Rh(111), changing the ligands", "Core levels after adsorption of the compounds MCp2 on bare Rh(111), changing the central atom M", "Core levels after adsorption of RuCp2 on the close-packed faces of bare metals, changing the metal"], "slab": "The slab was cut from the bulk crystal, with 4 atomic layers. The lowest 2 are held at the bulk's places. Here its cell has 64 Rh, Ru, 10 C and 10 H in all, on 0.99 nm², which makes 1.01 of the added species per nm².", "definition": "A binding energy is the energy that takes one electron out of that atom's core shell, with the other electrons relaxed and the nuclei held, as in the main line of an X-ray photoelectron spectrum (XPS). It counts from the Fermi level. For a shift from a gas, the clean face's work function is added. A shift is this line less the other, so that a positive one is a higher binding energy. Its initial-state part is the change in the depth of the shell's Kohn–Sham level without a hole, and its final-state part is the rest, which is negative where the hole is better screened. Satellites, multiplets and vibrations are left out.", "method": "Plane-wave PAW DFT in VASP 6.6.1, in r²SCAN, RPBE and PBEsol, all on that one structure, with a cutoff of 450 eV, real-space projectors, Gaussian smearing of 0.15 eV, a Γ-centred 3×3 mesh, and the Coulomb kernel cut off across the vacuum. The PAW files are Rh, Ru, C and H. Each energy is the difference of two self-consistent total energies, with and without the hole (ΔSCF). The hole is spherical and has no spin, and the rest of the core is frozen. The runs have no spin. The electron goes to the Fermi level. Our own classical correction, for a charge and its mirror image with the calculated dipole, takes out the repulsion of the hole's periodic images. Charges are Bader's, from critic2, and count the hole's own. They're only a rough guide to a shift, since a hole makes its atom's basin swell, and the border between two atoms of one element moves easily. So a species' gain of Bader electrons overstates what the hole draws from the slab, most of all where its atom is bonded to the surface. A bond here is a distance within about 0.4 Å of the sum of two covalent radii.", "scale": "The calculation gives only differences, so each functional is made to match one measured line of each element, which no shift depends on: Ru 3d5/2 at 280 eV from the Fermi level in ruthenium (as given by the X-Ray Data Booklet); C 1s at 290.84 eV in CH4 gas (as given by Wang and Chong, 2025); Rh 3d5/2 at 307.2 eV from the Fermi level in rhodium (as given by the X-Ray Data Booklet).", "known_errors": "Our lab check was on faces of metals, clean and with atoms or small molecules. r²SCAN missed 19 measured shifts of the substrate's own top atoms by 0.07 eV on average, or 20% of their mean size (RPBE by 0.06 eV and PBEsol by 0.06 eV), and by 0.1 at most, and had the right sign in 15 of the 15 of 0.2 eV or more. It missed 34 binding energies by 0.20 eV on average, or 0.05% (RPBE by 0.26 eV and PBEsol by 0.27 eV), and by 0.7 at most. In a change of those from one species or surface to another it missed by 0.29 eV, or 23% of the changes' mean size. That met our own marks. It had no case like this one, with such a species on this sort of substrate, so these values' errors may be larger. A transition metal's own line in a compound is less sure: r²SCAN missed 6 measured shifts of Ti, Cr, Fe and Co between gases by 0.45 eV on average, or 18% (HSE06 by 0.30 eV). The scale of Ru is set in a metallic crystal, and carries over to other materials less well. On such scales r²SCAN's binding energies of gases were off from measurements by -0.1 to +0.1 eV for Sn, -1.2 to -0.3 eV for Ti, -1.1 to -0.3 eV for Cr, +0.3 to +0.4 eV for Fe and +0.2 to +0.9 eV for Co (at most 0.3%), and no other element was tested. A distance between such a line and another element's has that error too, and shifts between like compounds should be surer. On the molecules by which we chose the PAW files, r²SCAN's shifts differed on average from those of all-electron PySCF, whose whole core relaxes, by 0.34 eV for Ru (5%; 3 molecules; 0.07 eV in the final-state part alone) and 0.05 eV for C (1%; 10 molecules; 0.03 eV in the final-state part alone). No all-electron calculation has tested the frozen core of Rh. In tests on Al, Cu or Ru, a line moved by 0.02 eV on average and 0.07 at most with the holes twice as far apart, at the same coverage (6 holes, in PBEsol); by 0.01 eV on average and 0.02 at most with a finer k-mesh (6 holes, in PBEsol); by 0.04 eV on average and 0.14 at most with a cutoff of 600 eV and exact projectors (6 holes, in r²SCAN). At the top of a tall species the holes' distance moved one by 0.11 eV. No thicker slab of a metal was tested. No shift of a surface species from a free molecule was checked against measurements, and such a one also has the error of the face's vacuum level. The lines are for this coverage, and include the field of the species in the other cells. In three PBEsol tests outside metals, a quarter of the coverage moved a line by 0.14 to 0.37 eV, or 14 to 27% of the species' change to the vacuum level. A line also depends on its structure: bonds 0.02 Å shorter moved one molecule's Hf 4f by 0.22 eV.", "doubts_on_the_structure": ["It counts as whole, but has 4 Ru–C bonds stretched by over 18%, and so has gone part of the way to a reaction."], "substrate": {"about": "Its own lines are of a hole in a supercell of 64 atoms of the bulk crystal, at the slab's calculated lattice. The scales' crystals have lattices of their own, so even a pure metal's line can differ a little from the one that sets its scale.", "binding_energy_eV": {"Rh 3d5/2": {"r²SCAN": 307.22, "RPBE": 307.22, "PBEsol": 307.22}}, "clean_face's_work_function_eV": {"r²SCAN": 5.14, "RPBE": 4.97, "PBEsol": 5.29}, "work_function_with_the_species_in_r²SCAN_eV": 3.74}, "lines": [{"line": "Ru 3d5/2", "atom": "Ru1", "which_is": "Ru in RuCp2, bonded to 6 C, and to 4 Rh of the surface", "atoms_like_it_with_itself": 1, "bond_lengths_ang": {"C": [2.16, 2.23, 2.25, 2.26, 2.27, 2.27], "surface Rh": [2.44, 2.51, 2.85, 3.09]}, "height_over_the_clean_face's_outermost_heavy_atom_ang": 2.0, "binding_energy_eV": {"r²SCAN": 279.76, "RPBE": 279.75, "PBEsol": 279.75}, "shifts": [{"from": "free RuCp2's Ru bonded to 10 C", "eV": {"r²SCAN": -0.88, "RPBE": -0.94, "PBEsol": -0.68}, "initial-state_part_in_r²SCAN_eV": 2.34, "final-state_part_in_r²SCAN_eV": -3.22}], "in_r²SCAN": {"bader_charge_without_and_with_the_hole_e": [0.49, 0.14], "species'_gain_of_bader_electrons_with_the_hole": 1.14, "correction_for_the_hole's_images_already_included_eV": 0.0}}, {"line": "C 1s", "atom": "C2", "which_is": "C in RuCp2, bonded to H and 2 C, and to Rh of the surface", "atoms_like_it_with_itself": 4, "bond_lengths_ang": {"H": [1.09], "C": [1.47, 1.48], "surface Rh": [2.06]}, "height_over_the_clean_face's_outermost_heavy_atom_ang": 2.0, "binding_energy_eV": {"r²SCAN": 283.68, "RPBE": 283.74, "PBEsol": 283.83}, "shifts": [{"from": "free RuCp2's C bonded to H, 2 C and Ru", "eV": {"r²SCAN": -1.27, "RPBE": -1.31, "PBEsol": -1.1}, "initial-state_part_in_r²SCAN_eV": 1.3, "final-state_part_in_r²SCAN_eV": -2.57}], "in_r²SCAN": {"bader_charge_without_and_with_the_hole_e": [-0.1, -1.09], "species'_gain_of_bader_electrons_with_the_hole": 0.93, "range_of_the_like_atoms'_initial-state_shifts_from_this_one_eV": [0.0, 0.5], "correction_for_the_hole's_images_already_included_eV": 0.0}}, {"line": "C 1s", "atom": "C3", "which_is": "C in RuCp2, bonded to H, 2 C and Ru", "atoms_like_it_with_itself": 1, "bond_lengths_ang": {"H": [1.1], "C": [1.49, 1.5], "Ru": [2.16]}, "height_over_the_clean_face's_outermost_heavy_atom_ang": 2.7, "binding_energy_eV": {"r²SCAN": 283.63, "RPBE": 283.71, "PBEsol": 283.83}, "shifts": [{"from": "free RuCp2's C bonded to H, 2 C and Ru", "eV": {"r²SCAN": -1.32, "RPBE": -1.34, "PBEsol": -1.1}, "initial-state_part_in_r²SCAN_eV": 1.22, "final-state_part_in_r²SCAN_eV": -2.54}], "in_r²SCAN": {"bader_charge_without_and_with_the_hole_e": [-0.11, -1.06], "species'_gain_of_bader_electrons_with_the_hole": 0.9, "correction_for_the_hole's_images_already_included_eV": -0.01}}, {"line": "C 1s", "atom": "C4", "which_is": "C in RuCp2, bonded to H, 2 C and Ru", "atoms_like_it_with_itself": 5, "bond_lengths_ang": {"H": [1.08], "C": [1.41, 1.43], "Ru": [2.27]}, "height_over_the_clean_face's_outermost_heavy_atom_ang": 3.3, "binding_energy_eV": {"r²SCAN": 284.5, "RPBE": 284.47, "PBEsol": 284.54}, "shifts": [{"from": "free RuCp2's C bonded to H, 2 C and Ru", "eV": {"r²SCAN": -0.45, "RPBE": -0.58, "PBEsol": -0.39}, "initial-state_part_in_r²SCAN_eV": 1.86, "final-state_part_in_r²SCAN_eV": -2.31}], "in_r²SCAN": {"bader_charge_without_and_with_the_hole_e": [-0.09, -1.25], "species'_gain_of_bader_electrons_with_the_hole": 0.82, "range_of_the_like_atoms'_initial-state_shifts_from_this_one_eV": [-0.1, 0.15], "correction_for_the_hole's_images_already_included_eV": -0.02}}, {"line": "Rh 3d5/2", "atom": "Rh5", "which_is": "surface Rh bonded to 9 Rh, and to 2 C of the species", "atoms_like_it_with_itself": 1, "bond_lengths_ang": {"Rh": "2.67 to 2.81", "species C": [2.15, 2.23]}, "height_over_the_clean_face's_outermost_heavy_atom_ang": 0.2, "binding_energy_eV": {"r²SCAN": 307.15, "RPBE": 307.13, "PBEsol": 307.11}, "shifts": [{"from": "the substrate's own line", "eV": {"r²SCAN": -0.07, "RPBE": -0.09, "PBEsol": -0.1}, "initial-state_part_in_r²SCAN_eV": -0.32, "final-state_part_in_r²SCAN_eV": 0.25}], "in_r²SCAN": {"bader_charge_without_and_with_the_hole_e": [0.07, -0.05], "correction_for_the_hole's_images_already_included_eV": 0.0}}, {"line": "Rh 3d5/2", "atom": "Rh6", "which_is": "surface Rh bonded to 9 Rh, and to C and Ru of the species", "atoms_like_it_with_itself": 1, "bond_lengths_ang": {"Rh": "2.67 to 2.87", "species C": [2.13], "species Ru": [2.85]}, "height_over_the_clean_face's_outermost_heavy_atom_ang": 0.3, "binding_energy_eV": {"r²SCAN": 306.98, "RPBE": 306.98, "PBEsol": 306.97}, "shifts": [{"from": "the substrate's own line", "eV": {"r²SCAN": -0.24, "RPBE": -0.24, "PBEsol": -0.25}, "initial-state_part_in_r²SCAN_eV": -0.44, "final-state_part_in_r²SCAN_eV": 0.2}], "in_r²SCAN": {"bader_charge_without_and_with_the_hole_e": [0.04, -0.08], "correction_for_the_hole's_images_already_included_eV": 0.0}}, {"line": "Rh 3d5/2", "atom": "Rh7", "which_is": "surface Rh bonded to 9 Rh, and to Ru of the species", "atoms_like_it_with_itself": 3, "bond_lengths_ang": {"Rh": "2.60 to 2.86", "species Ru": [2.44]}, "height_over_the_clean_face's_outermost_heavy_atom_ang": 0.0, "binding_energy_eV": {"r²SCAN": 307.04, "RPBE": 307.04, "PBEsol": 307.04}, "shifts": [{"from": "the substrate's own line", "eV": {"r²SCAN": -0.18, "RPBE": -0.18, "PBEsol": -0.18}, "initial-state_part_in_r²SCAN_eV": -0.24, "final-state_part_in_r²SCAN_eV": 0.06}], "in_r²SCAN": {"bader_charge_without_and_with_the_hole_e": [-0.07, -0.19], "range_of_the_like_atoms'_initial-state_shifts_from_this_one_eV": [-0.26, 0.03], "correction_for_the_hole's_images_already_included_eV": 0.0}}, {"line": "Rh 3d5/2", "atom": "Rh8", "which_is": "surface Rh bonded to 9 Rh, and to C of the species", "atoms_like_it_with_itself": 1, "bond_lengths_ang": {"Rh": "2.65 to 2.73", "species C": [2.06]}, "height_over_the_clean_face's_outermost_heavy_atom_ang": 0.0, "binding_energy_eV": {"r²SCAN": 307.04, "RPBE": 307.03, "PBEsol": 307.02}, "shifts": [{"from": "the substrate's own line", "eV": {"r²SCAN": -0.18, "RPBE": -0.19, "PBEsol": -0.2}, "initial-state_part_in_r²SCAN_eV": -0.41, "final-state_part_in_r²SCAN_eV": 0.23}], "in_r²SCAN": {"bader_charge_without_and_with_the_hole_e": [0.06, -0.07], "correction_for_the_hole's_images_already_included_eV": 0.0}}], "agreement_of_the_functionals": {"shifts_whose_sign_they_agree_on": 7, "shifts_whose_sign_they_disagree_on": 0, "other_shifts_within_0.1_eV_of_zero_in_one_or_more": 1, "their_mean_span": "0.12 eV, or 21% of the shifts' mean size"}, "clean_face's_top_atoms'_binding_energies_in_r²SCAN_eV": ["Rh bonded to 9 Rh, 0.0 Å deep: 306.79", "Rh bonded to 12 Rh, 2.2 Å deep: 307.41"], "structure": {"about": "In Å, with z along the outward normal. The atoms with lines are numbered, and the rest of the species and the slab's nearest atoms follow.", "cell_ang": [[10.714, 0.0, 0.0], [-5.357, 9.279, 0.0], [0.0, 0.0, 22.0]], "atoms": ["Ru1 0.00 0.00 0.00", "C2 -2.93 -3.14 0.00", "C3 -1.12 -1.72 0.67", "C4 1.89 0.12 1.24", "Rh5 -0.62 -3.39 -1.83", "Rh6 -2.00 -1.00 -1.77", "Rh7 0.78 -1.13 -2.02", "Rh8 -3.35 -3.35 -2.01", "C -2.52 -1.73 0.17", "C -0.58 -3.07 0.30", "C -1.70 -3.93 0.05", "H -3.83 -3.50 0.50", "H -3.23 -1.04 0.62", "H -1.11 -1.59 1.76", "H 0.36 -3.43 0.70", "H -1.69 -5.00 0.27", "C 1.67 1.40 0.65", "C 0.81 -0.15 2.11", "C -0.12 0.94 2.04", "C 0.40 1.89 1.12", "H 2.40 1.97 0.07", "H 2.75 -0.51 1.07", "H 0.70 -1.04 2.69", "H -1.05 1.02 2.59", "H -0.05 2.83 0.85", "Rh 2.01 1.26 -1.98", "Rh -1.99 -5.71 -2.05", "Rh -0.69 1.32 -2.02", "Rh 2.05 -3.40 -2.03", "Rh 3.39 -1.06 -2.04", "Rh 0.65 -2.62 -4.17", "Rh 2.01 -0.28 -4.18", "Rh -4.65 -2.60 -4.19", "Rh -1.98 -2.59 -4.15", "Rh -6.02 -3.38 -2.04", "Rh -3.36 1.29 -2.03", "Rh -3.33 -4.91 -4.19", "Rh -4.69 -5.67 -2.05", "Rh -4.69 -1.03 -2.04", "Rh 0.70 -5.70 -2.04", "Rh -0.66 -0.30 -4.17", "Rh -3.31 -0.30 -4.16", "Rh -0.65 -4.91 -4.18", "Rh -6.01 1.26 -2.04", "Rh -1.99 3.59 -2.04"]}, "run_times": ["the ground state of a slab in VASP, in PBEsol and then RPBE and then r²SCAN (85 atoms): 2,080 s on 16 vCPUs (AMD EPYC).", "a core hole of a slab in VASP, in PBEsol and then RPBE and then r²SCAN, 8 runs (85 atoms): 1,446 to 3,351 s each on 16 vCPUs (AMD EPYC, Intel Xeon)."]}